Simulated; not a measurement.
{"formula": "MgZrSn", "space_group": "P4/nmm", "property": "Mössbauer parameters", "of": {"nucleus": "119Sn"}, "method": {"name": "r²SCAN", "program": "dft", "known_error": "In our tests its isomer shifts missed 27 measured ones by 0.12 mm/s on average, and its splittings were typically a quarter off, and too large for tin(II)."}, "notes": ["The parameters are for atoms at rest. Velocities are for the γ ray of 23.87 keV. The splitting has the sign of eQVzz, for the excited level's tabulated quadrupole moment Q of −132 mb (Stone, IAEA, INDC(NDS)-0833, 2021).", "The isomer shift is against CaSnO₃ or SnO₂, from the density at the nucleus by a straight line that is fitted to the measured shifts of 27 sites. How well it ranks similar crystals hasn't been tested.", "Spin–orbit coupling is left out, which can move the gradients at and beside Sn. In our tests it moved some heavy elements' by next to nothing, and Bi's in Bi₂Se₃ by over half."], "structure": {"origin_choice": 2, "cell": {"a": 4.13, "c": 7.808}, "sites": [["Mg", "2a", 0.75, 0.25, 0], ["Zr", "2c", 0.25, 0.25, 0.3541], ["Sn", "2c", 0.25, 0.25, 0.7269]], "relaxed_in": "r²SCAN", "starting_structure": "a calculated one from the Alexandria database"}, "values": {"sites": {"Sn": {"isomer_shift_mm_per_s": 1.77, "quadrupole_splitting_mm_per_s": -0.74, "Vzz_1e21_V_per_m2": 8.95, "asymmetry": 0, "Vzz_axis": "along c (towards a neighbouring Zr)"}}}, "ground_state": {"method": "r²SCAN", "program": "dft", "energy_above_hull_meV_per_atom": 77, "magnetic_order": "none"}, "notes_on_the_results": {"notes": ["By Löwdin's projections, Sn's valence shell holds 1.46 s and 3.57 p electrons, of which the p orbital along the axis of Vzz holds 1.19 electrons, and the two across it 1.19 each on average. These counts move charge from anions to cations, so they compare only between sites with like neighbours, and to about 0.03 electron. In our tests an imbalance of under 0.2 electron followed the gradient poorly. In a few test crystals an s electron was worth about +3.6 mm/s of shift, and a p electron −0.4."]}, "run_times": {"this_property": ["r²SCAN single point with electric field gradients (6 atoms, 3,072 k-points): 13 s on 16 vCPUs (Intel Xeon).", "r²SCAN single point with electric field gradients (6 atoms, 1,352 k-points): 30 s on 4 vCPUs (Intel Xeon).", "r²SCAN single point (6 atoms, 648 k-points): 22 s on 4 vCPUs (Intel Xeon).", "Together these used 6.9 vCPU-minutes."]}}